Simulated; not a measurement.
{"formula": "Rb5BrCl4", "space_group": "C2/m", "property": "refractive index and optical absorption", "method": {"name": "r²SCAN+rVV10 by independent particles, moved to HSE06's gap, without excitons, local fields, phonons or spin–orbit coupling", "program": "dft", "known_error": "In our tests on 54 crystals with direct gaps over 1.2 eV, it missed the refractive index measured below the gap by 3% on average, while Abbe numbers were about a quarter too high, and absorption near the edge was often only half the measured."}, "notes": ["The onsets rest on HSE06's gap, which is too narrow in such halides, and leave out excitons, which lower a real edge and so take back part of that error. In our tests on five, that gap lay from 1.5 eV under the measured edge of absorption to 0.3 above it.", "The remaining notes are on the crystal's structure and ground state.", "The gap of a halide in r²SCAN+rVV10 is typically 25 to 35% too narrow, by our tests."], "caution": "Some of these results are doubtful; see the notes after them.", "values": {"refractive_index_at_long_wavelengths": 1.56, "electronic_permittivity": 2.43, "refractive_index_at_589_nm": 1.58, "birefringence_at_long_wavelengths": 0.001, "birefringence_at_589_nm": 0.001, "abbe_number": 47, "onset_of_direct_absorption_at_1_per_μm_eV": 5.99, "onset_above_band_gap_eV": 0.14, "onset_of_direct_absorption_at_10_per_μm_eV": 6.92, "direct_absorption_at_589_nm_per_μm": 0, "efficiency_of_an_ideal_solar_cell_0.5_μm_thick_by_direct_absorption_percent": 0.0}, "structure": {"cell": {"a": 15.492, "b": 4.671, "c": 11.444, "beta": 119.49}, "sites": [["Rb", "2a", 0, 0, 0], ["Rb", "4i", 0.2021, 0, 0.8071], ["Rb", "4i", 0.3947, 0, 0.6042], ["Br", "2c", 0, 0, 0.5], ["Cl", "4i", 0.2019, 0, 0.2966], ["Cl", "4i", 0.4023, 0, 0.1007]], "relaxed_in": "r²SCAN+rVV10", "starting_structure": "a calculated one from the Alexandria database"}, "ground_state": {"method": "r²SCAN+rVV10", "program": "dft", "energy_above_hull_meV_per_atom": 7, "magnetic_order": "none"}, "notes_on_the_results": {"notes": ["Every transition is moved up by 0.72 eV, which makes the least direct gap 5.86 eV, as in HSE06. That is also its band gap.", "The transition across r²SCAN+rVV10's least direct gap, at Γ, is weak: its Kane energy 2|p|²/m is 0.98 eV, as a mean over polarisations. The first transition at that point whose mean Kane energy is 1 eV or more lies 0.14 eV higher.", "Some polarisation reaches 1 per μm at 5.89 eV, and at 6.03 eV all of them do, a spread of 0.13 eV. The first polarisation lies along b and the last at 16° from c, 90° apart.", "Up to 13 eV, the mean ε₂, smoothed by 0.1 eV, has peaks of 3.2 at 9.0 eV and 3.6 at 11.2 eV.", "Spin–orbit coupling, which is left out, narrows the band gap by 0.09 eV, and may move the onsets by as much."]}, "run_times": {"this_property": ["HSE06 single point with band energies (10 atoms, 24 k-points, bands at 3 k-points): 18 s on 16 vCPUs (Intel Xeon).", "r²SCAN+rVV10 single point with independent-particle optics (10 atoms, 48 k-points, 12-point k-mesh for the optics, 102 bands, k·p interpolation between the k-points): 29 s on 4 vCPUs (AMD EPYC).", "r²SCAN+rVV10 single point with independent-particle optics (10 atoms, 48 k-points, 1 k-point for the optics, 33 empty bands): 19 s on 4 vCPUs (AMD EPYC).", "Together these used 8.0 vCPU-minutes."]}}